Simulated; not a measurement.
{"formula": "Na3Bi", "space_group": "P6_3/mmc", "property": "relaxed structure and formation energy", "method": {"name": "r²SCAN+rVV10", "program": "our DFT code", "known_error": "On compounds with a large volume per atom in our tests, it missed measured formation enthalpies by 0.06 eV per atom and volumes by 1.7% on average. Its competing phases and elements may have used one too. Put on one zero, their energies agreed within 0.13 meV per atom in nine of ten, but about one magnetic run in fifty ended in another state."}, "notes": ["A learned potential took the relaxation's first steps, and DFT finished it. No distortion of lower symmetry was looked for, except any that an order of spins or orbitals brings, so the crystal may be unstable against one.", "The values with spin–orbit coupling rest on a further run, with no atom moved. All the others leave it out. In our tests on six compounds, our DFT code and VASP differed by 0.01 eV per atom on average in the coupling's effect on the formation energy.", "The hull is built from a list of measured and predicted phases of these elements, in the same method. Most of those were relaxed by a learned potential and then loosely by DFT, which in a few left the potential's cell as it was.", "Without spin–orbit coupling, which lowers free atoms of Tl, Pb, Bi and Po, the cohesive energy is too high.", "A label such as Na1 counts that element's sites, in the structure's order.", "The formation energy is relative to bcc Na and rhombohedral Bi.", "Without spin–orbit coupling, the gap in r²SCAN+rVV10 of a compound of Pb, Bi or Po can be far wider than the real one, as it is in PbTe and Bi₂Te₃.", "With spin–orbit coupling a gap in r²SCAN+rVV10 is usually too narrow, so it needn't be nearer the real one than the gap without."], "caution": "Some of these results are doubtful; see the notes after them.", "structure": {"cell": {"a": 5.397, "c": 9.601}, "sites": [["Na", "2b", 0, 0, 0.25], ["Na", "4f", "1/3", "2/3", 0.5832], ["Bi", "2c", "1/3", "2/3", 0.25]], "relaxed_in": "r²SCAN+rVV10", "before_relaxation": {"source": "a measured one from the Crystallography Open Database", "space_group": "P6_3/mmc", "cell": {"a": 5.448, "c": 9.655}, "sites": [["Na", "2b", 0, 0, 0.25], ["Na", "4f", "1/3", "2/3", 0.583], ["Bi", "2c", "1/3", "2/3", 0.25]]}}, "values": {"formation_energy_eV_per_atom": -0.495, "energy_above_hull_meV_per_atom": 0, "cohesive_energy_eV_per_atom": 1.98, "band_gap_eV": 0.28, "gap_is_direct": true, "least_direct_gap_eV": 0.28, "density_g_per_cm3": 3.81, "volume_Å3_per_atom": 30.28, "magnetic_order": "none", "formation_energy_with_spin_orbit_eV_per_atom": -0.485, "band_gap_with_spin_orbit_eV": 0.0, "dimensions_of_bonding": 3, "is_polar": false, "nearest_neighbours_Å": {"Na–Bi": 3.12}, "neighbours": {"Na1": "3 Bi at 3.12 Å and 6 Na at 3.50 Å", "Na2": "4 Bi (1 at 3.20 and 3 at 3.50 Å) and 7 Na (1 at 3.20 and 6 at 3.50 Å)", "Bi": "11 Na (3 at 3.12, 2 at 3.20 and 6 at 3.50 Å)"}, "lowest_mixture_of_other_formulas": [{"formula": "Na5Bi2", "space_group": "Ibam", "share_of_atoms": 0.875, "formation_energy_eV_per_atom": -0.421, "structure_is_from": "Alexandria"}, {"formula": "Na", "share_of_atoms": 0.125}], "energy_above_that_mixture_meV_per_atom": -127}, "measured": ["Measured at an unlisted temperature: a = 5.448 Å and c = 9.655 Å (Brauer and Zintl, Zeitschrift für Physikalische Chemie, Abteilung B: Chemie der Elementarprozesse, Aufbau der Materie 37, 323, 1937; COD 1010291). Cells that old were often given in kX units, and so may be 0.2% too short. The relaxed volume is 2.4% smaller. In the measured cell, the relaxed fractional coordinates put every atom within 0.01 Å of its measured place.", "The measured enthalpy of formation is −0.46 eV per atom, taken here to be of the form with space group P6_3/mmc (quoted by Zhang et al., 2018).", "The measured topological class is that of a semimetal whose bands touch, a Dirac semimetal, at 100 K, by angle-resolved photoemission, on a single crystal (Liu et al., arXiv:1310.0391, 2013).", "A measured enthalpy of formation is usually for about 298 K, and from the elements in their standard states. It includes zero-point motion and the heat that the compound and its elements take up from 0 K, which a calculated formation energy leaves out.", "Measured on Na3Bi (6-layer polytype, P63/mmc): band gap 0.07 eV (film, 4 layers, 4.5 K, scanning tunnelling spectroscopy).", "Measured on Na3Bi (monolayer (single triple layer), (001) oriented, P63/mmc): band gap 0.44 eV (monolayer, film, 5 K, scanning tunnelling spectroscopy).", "Measured on Na3Bi (P63/mmc): band gap 0.36 eV (film, 1 layer, 5 K, scanning tunnelling spectroscopy).", "Measured on Na3Bi (6-layer polytype, P63/mmc): band gap 0.07 eV (film, 3 layers, 4.5 K, scanning tunnelling spectroscopy).", "Measured: density 3.7 g/cm³ (hexagonal, calculated density).", "Measured: density 3.7 g/cm³ (X-ray density).", "Measured: formation enthalpy -190.5 kJ/mol.", "Measured: formation enthalpy -180 kJ/mol (powder, experimental enthalpy quoted from thermochemical tables)."], "notes_on_the_results": {"notes": ["With a gap as narrow as this crystal's, r²SCAN+rVV10 can put the wrong valley lowest, as it does in Ge.", "Another structure of this formula, one built by analogy with a form of Na₃As, in space group P6_3cm, is level with the crystal, and has nearly the same volume.", "The relaxed crystal is itself among the listed phases, one from the Materials Project, and the Materials Project or the COD lists a sample in its space group.", "No moments survive from a start with parallel spins.", "The band gap is direct, at Γ.", "With spin–orbit coupling it has no gap, as the valence and conduction bands touch."]}, "run_times": {"relaxation_and_ground_state": ["The learned potential PET-MAD, first guess at the structure, which DFT may not use (8 atoms): 11 s on 4 vCPUs (Intel Xeon).", "Our DFT code, r²SCAN+rVV10 single point, 5 runs (8 atoms): from 4 s (75 k-points, light settings) to 9 s (75 k-points, spin-polarised) on 4 vCPUs (AMD EPYC), summing to 29 s.", "Our DFT code, r²SCAN+rVV10 relaxation (8 atoms, 81 k-points, 5 steps): 6 s on 4 vCPUs (AMD EPYC).", "Our DFT code, r²SCAN+rVV10 single point with band energies, 2 runs (8 atoms, 144 k-points): 7 s (bands at 3 k-points) and 8 s (bands at 64 k-points) on 4 vCPUs (AMD EPYC).", "Our DFT code, r²SCAN+rVV10+SOC single point with band energies, 2 runs (8 atoms, 75 k-points): 5 s (bands at 7 k-points) and 7 s (with a search for the band edges over many further k-points) on 16 vCPUs (AMD EPYC).", "Together these used 7.3 vCPU-minutes."]}}